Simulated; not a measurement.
{"subject": "Segregation of Si in place of Ti to the (131) twin boundary of TiSi2 (C54)", "series": ["Guests in place of Ti at the (131) twin boundary of TiSi2 (C54), in which the guest changes", "Si in place of Ti at the grain boundaries of TiSi2 (C54), in which the boundary changes"], "method": "Plane-wave PAW r²SCAN, at a cutoff of 360 eV, with no spin–orbit coupling, zero-point energy or entropy. The periodic cell has 144 sites and one guest for every 0.73 nm² of the boundary, 8.3 Å from its images. Its size is fixed, and its second boundary, whose atoms are held, is 13.7 Å away. The learned potential PET-MAD proposed forms at the boundary from 48 starts. r²SCAN relaxed 7 of those forms, mostly the likeliest to be lowest. The perfect crystal, in a cell of 96 sites, was searched likewise. A guest beside a vacancy wasn't tried, and a large one may lie lower there. Relaxations ran to 0.015 eV/Å, looser than the program's default, on 5 k-points with a Gaussian smearing of 0.25 eV. Each energy is a single point on 27 k-points, at a smearing of 0.15 eV, with a search for lower electronic states, extrapolated to no smearing. In those the program solves a few k-points and interpolates to the rest, which isn't its default, and the search's trials take a coarser mesh. The other cells' meshes are about as dense. The other methods are such single points on r²SCAN's lowest structures, scaled to their own volume of TiSi2: PBEsol (330 eV, lengths × 0.996) and RPBE (330 eV, lengths × 1.0114). Neighbours are an element's atoms up to 1.25 times as far as its nearest. A segregation energy is a form's energy less that of the guest's lowest form in the perfect crystal, so a negative one means that the boundary binds it. Whether the guest would dissolve or precipitate isn't tested.", "known_errors": "In our tests on 6 cases in conducting compounds, twice the area moved the lowest segregation energy by 0.03 eV on average (3% of the mean size, and at most 0.05 eV), and the change in the work of separation by 0.02 eV on average (2% of the mean size, and at most 0.03 eV). Harder searches on other potentials found a form over 0.05 eV lower, in the bulk or at the boundary, in 1 of 20 random cases, and on the faces in 1 of 20. The wider cells were of NiAl, RuAl and TiN, the searches were in those, ZrN and TaN, and neither had a silicide or an antisite.", "lab_check": "Too few measurements could be compared to pass or fail our segregation energies in conducting compounds. Against the only one, a loosely measured free energy in NiAl, r²SCAN bound the guest too strongly, by 438% of the measured size.", "clean_boundary": {"method": "r²SCAN", "crystal": "C54", "disorientation_deg": 66.71, "energy_J_m2": 0.543, "excess_volume_A": -0.03, "work_of_separation_J_m2": 3.09, "roomiest_hole_radius_A": 1.89, "roomiest_hole_radius_in_the_bulk_A": 1.74, "repeat_in_coincidence_cells": 1, "found_by": "A search of 1,175 trials on interatomic potentials, ranked by the learned PET-MAD, varied the grains' slide, the boundary's number of atoms and its repeat, at the crystal's composition. r²SCAN relaxed the lowest candidates, and this is the lowest of those that ended soundly, or the simplest that ties with it."}, "in_the_perfect_crystal": [{"form": "in place of Ti", "r²SCAN": {"site_without_the_guest": {"neighbours": "10 Si at a mean 2.67 Å and 4 Ti at a mean 3.19 Å", "Voronoi_volume_A3": 14.0}, "guest_off_that_site_A": 0.53, "guest_to_neighbours_A": {"Si": [2.45, 2.5, 2.5, 2.65, 2.67, 2.7, 2.75], "Ti": [2.82, 2.86]}, "guest_Voronoi_volume_A3": 14.7, "largest_move_of_the_host_A": 0.26, "guest_Bader_charge_e": -0.05}}], "at_the_boundary": [{"form": "in place of Ti, 1.0 Å from the plane", "such_places_per_nm2": 2.74, "r²SCAN": {"site_without_the_guest": {"neighbours": "9 Si at a mean 2.63 Å and 5 Ti at a mean 3.28 Å", "Voronoi_volume_A3": 14.2}, "guest_off_that_site_A": 0.56, "guest_to_neighbours_A": {"Si": [2.46, 2.47, 2.48, 2.53, 2.6, 2.62, 2.62, 2.79, 3.06], "Ti": [2.75, 2.83]}, "guest_Voronoi_volume_A3": 13.5, "largest_move_of_the_host_A": 0.44, "guest_Bader_charge_e": -0.19, "segregation_energy_eV": -1.22}}, {"form": "in place of Ti, 2.4 Å from the plane (the roomiest site)", "such_places_per_nm2": 2.74, "r²SCAN": {"site_without_the_guest": {"neighbours": "10 Si at a mean 2.68 Å and 4 Ti at a mean 3.33 Å", "Voronoi_volume_A3": 14.3}, "guest_off_that_site_A": 0.68, "guest_to_neighbours_A": {"Si": [2.44, 2.46, 2.49, 2.51, 2.59, 2.64, 2.73], "Ti": [2.7, 2.89]}, "guest_Voronoi_volume_A3": 14.0, "largest_move_of_the_host_A": 0.27, "guest_Bader_charge_e": -0.15, "segregation_energy_eV": -1.11}}, {"form": "in place of Ti, 1.3 Å from the plane", "such_places_per_nm2": 2.74, "r²SCAN": {"site_without_the_guest": {"neighbours": "9 Si at a mean 2.62 Å and 5 Ti at a mean 3.17 Å", "Voronoi_volume_A3": 14.0}, "guest_off_that_site_A": 0.55, "guest_to_neighbours_A": {"Si": [2.38, 2.57, 2.57, 2.6, 2.68, 2.77, 2.95], "Ti": [2.83, 2.87, 3.0, 3.09]}, "guest_Voronoi_volume_A3": 14.6, "largest_move_of_the_host_A": 0.41, "guest_Bader_charge_e": -0.12, "segregation_energy_eV": -0.67}}, {"form": "in place of Ti, 0.8 Å from the plane", "such_places_per_nm2": 2.74, "r²SCAN": {"site_without_the_guest": {"neighbours": "10 Si at a mean 2.65 Å and 4 Ti at a mean 3.20 Å", "Voronoi_volume_A3": 14.0}, "guest_off_that_site_A": 0.63, "guest_to_neighbours_A": {"Si": [2.42, 2.52, 2.63, 2.63, 2.66, 2.88], "Ti": [2.8, 2.88, 2.89]}, "guest_Voronoi_volume_A3": 15.1, "largest_move_of_the_host_A": 0.34, "guest_Bader_charge_e": -0.16, "segregation_energy_eV": -0.49}}, {"form": "in place of Ti, 2.6 Å from the plane", "such_places_per_nm2": 2.74, "r²SCAN": {"site_without_the_guest": {"neighbours": "10 Si at a mean 2.67 Å and 4 Ti at a mean 3.19 Å", "Voronoi_volume_A3": 14.1}, "guest_off_that_site_A": 0.47, "guest_to_neighbours_A": {"Si": [2.38, 2.52, 2.64, 2.66, 2.67, 2.75, 2.85, 2.87], "Ti": [2.82, 2.98, 3.12]}, "guest_Voronoi_volume_A3": 14.6, "largest_move_of_the_host_A": 0.22, "guest_Bader_charge_e": -0.08, "segregation_energy_eV": -0.22}}, {"form": "in place of Ti, 4.2 Å from the plane (the tightest site)", "such_places_per_nm2": 2.74, "r²SCAN": {"site_without_the_guest": {"neighbours": "10 Si at a mean 2.66 Å and 4 Ti at a mean 3.22 Å", "Voronoi_volume_A3": 13.9}, "guest_off_that_site_A": 0.7, "guest_to_neighbours_A": {"Si": [2.4, 2.43, 2.49, 2.58, 2.58, 2.76, 2.79], "Ti": [2.71, 2.75]}, "guest_Voronoi_volume_A3": 13.8, "largest_move_of_the_host_A": 0.3, "guest_Bader_charge_e": -0.14, "segregation_energy_eV": -0.13}}], "lowest_form": {"segregation_energy_eV": {"r²SCAN": -1.22, "PBEsol": -1.17, "RPBE": -1.17}, "agreement": "The methods agree on the sign. In r²SCAN, PBEsol and RPBE the boundary binds the guest. They span 0.05 eV, or 4% of the largest."}, "cohesion": {"method": "The cell is parted at the weakest cut that was found for the clean boundary (others may be as weak) by 13 Å of vacuum, with a dipole correction, and relaxed. The change in the work of separation is the guest's energy on the faces less that in its lowest form at the boundary (Rice and Wang's measure), so a positive one strengthens it and a negative one embrittles it. This is ideal brittle parting, with no plasticity, and it matters only as far as the guest gathers there. r²SCAN relaxed 2 of the potential's forms on the faces.", "lab_check": "Too few measurements could be compared to pass or fail our changes to cohesion in conducting compounds. r²SCAN had the right sign for 0 of 2 guests that mechanical tests find to strengthen NiAl's boundaries, or for 2 of 2 with the guest left where the cut finds it. No other compound was checked.", "with_the_guest_in_its_lowest_form_on_or_just_under_either_face": {"form": "in place of Ti, 0.4 Å beneath the outermost plane of a face that ends in Si and Ti, though open to the vacuum", "r²SCAN": {"site_without_the_guest": {"neighbours": "7 Si at a mean 2.67 Å and 2 Ti at a mean 3.12 Å"}, "guest_off_that_site_A": 0.38, "guest_to_neighbours_A": {"Si": [2.52, 2.55, 2.58, 2.62, 2.72, 2.74], "Ti": [2.78, 3.05]}, "largest_move_of_the_host_A": 0.42, "guest_Bader_charge_e": -0.23, "change_in_work_function_eV": 0.23, "segregation_energy_eV": -3.2}, "change_in_work_of_separation_eV_per_guest": {"r²SCAN": -1.98, "PBEsol": -1.84, "RPBE": -1.74}, "at_this_coverage": {"r²SCAN": {"J_m2": -0.43, "percent_of_the_clean_work": -14.0}}, "agreement": "The methods agree on the sign. In r²SCAN, PBEsol and RPBE it lowers the work of separation of the boundary. They span 0.24 eV, or 12% of the largest."}, "with_the_guest_left_where_that_cut_finds_it": {"form": "in place of Ti, 0.7 Å beneath the outermost plane of a face that ends in Si and Ti, though open to the vacuum", "r²SCAN": {"site_without_the_guest": {"neighbours": "8 Si at a mean 2.61 Å and 3 Ti at a mean 3.18 Å"}, "guest_off_that_site_A": 0.62, "guest_to_neighbours_A": {"Si": [2.41, 2.43, 2.45, 2.65, 2.68, 2.85, 2.89, 2.94], "Ti": [2.68, 3.28]}, "largest_move_of_the_host_A": 0.72, "guest_Bader_charge_e": -0.25, "change_in_work_function_eV": 0.0, "segregation_energy_eV": -1.68}, "change_in_work_of_separation_eV_per_guest": {"r²SCAN": -0.46, "PBEsol": -0.39, "RPBE": -0.47}, "at_this_coverage": {"r²SCAN": {"J_m2": -0.1, "percent_of_the_clean_work": -3.3}}, "agreement": "The methods agree on the sign. In r²SCAN, PBEsol and RPBE it lowers the work of this parting, which isn't the easiest. They span 0.08 eV, or 17% of the largest."}}, "structure": {"about": "The lowest form at the boundary, relaxed in r²SCAN, in Å, from the guest outwards. The boundary is normal to z.", "cell": [[6.264, 7.484, 0.0], [-3.506, 7.484, 0.0], [0.0, 0.0, 27.433]], "atoms": "Si 0.00 0.00 0.00; Si -1.26 -1.84 -1.06; Si 0.07 -1.33 2.08; Si 1.28 1.74 1.24; Si 0.16 -0.19 -2.52; Si 1.24 -2.24 -0.40; Si -1.18 1.38 1.89; Si 2.27 0.79 -1.04; Ti -2.35 -0.79 1.20; Si -2.46 0.75 -1.08; Ti 2.44 -0.77 1.22; Si -1.07 2.85 -0.30; Ti -1.07 2.14 -2.75; Si -1.21 -3.26 1.20; Ti 1.34 3.27 -1.02; Si 1.33 0.24 3.54; Si 1.36 1.79 -3.34; Ti -2.26 -0.74 -3.29; Ti 2.61 -0.70 -3.26; Ti -1.10 -0.20 4.13; Si -3.75 -2.04 -0.50; Si 1.30 -2.94 -2.85; Ti 1.23 -3.70 1.84; Si 3.73 1.37 1.79; Ti -0.05 -4.28 -1.02; Si 0.16 4.28 1.26; Ti 0.15 2.69 3.57; Si -1.17 -3.23 -3.23; Si -2.40 -2.34 3.59; Si 0.04 -2.70 4.15; Si 2.48 -2.32 3.62; Ti 2.60 3.84 1.80; Si -3.55 0.20 3.55; Ti 3.80 2.13 -2.75; Si -1.05 0.61 -5.05; Si -2.29 2.28 4.18; Ti 0.12 -1.86 -4.97; Si -2.49 -4.71 -0.30; Si 0.21 4.32 -3.18; Si 2.59 2.31 4.14; Si -4.70 -0.26 -2.94; Ti 3.77 -0.18 4.11; Si 1.39 0.27 -5.54; Si 0.10 5.65 -1.00; Si -0.09 -5.81 1.28; Si 2.69 4.51 -2.84; Si 0.15 1.16 5.89; Ti -1.23 -4.82 3.57; Ti 1.31 -1.32 5.86; Ti 0.22 2.75 -5.61; Si -2.22 3.14 -5.02; Si 3.83 0.61 -5.09; Si 1.43 4.84 4.08; Si 2.67 3.13 -5.02; Si -2.31 -2.27 -5.63; Si 2.56 -2.25 -5.61; Si 0.01 -5.69 -3.32; Si -3.49 0.25 -5.59; Si 1.43 6.34 1.86; Si -1.13 -1.71 6.46; Si -2.29 0.80 6.39; Si 2.60 0.82 6.38; Si -1.02 3.70 5.81; Ti -3.57 -1.32 5.85; Ti -1.42 -7.13 -0.47; Si -2.39 -3.79 5.80; Ti 1.43 3.30 6.41; Si -1.04 -0.86 -7.27; Ti -1.15 -4.74 -5.62; Ti 1.51 5.61 -4.99; Ti 0.05 -4.20 6.43; Ti -2.21 1.62 -7.30; Ti 2.67 1.61 -7.30; Si 0.23 1.21 -7.91; Si 0.12 -3.38 -7.34; Ti 1.40 -1.25 -7.87; Si 0.14 -0.31 8.12; Si 3.85 -0.87 -7.28; Ti -1.02 2.17 8.11; Si 1.50 4.09 -7.34; Si 0.25 5.78 6.45; Ti -3.48 -1.26 -7.88; Si 1.33 -2.83 8.15; Si -1.23 -6.34 5.88; Si -0.94 3.76 -7.84; Si -2.32 -3.74 -7.85; Si 1.42 1.78 8.70; Ti -2.30 -0.69 8.74; Ti 2.59 -0.69 8.73; Ti 3.87 2.17 8.11; Si -1.10 -3.19 8.65; Si -3.55 -2.83 8.14; Si 0.28 4.30 8.64; Si -2.20 0.09 -9.63; Ti -1.05 -2.39 -9.60; Si 2.68 0.08 -9.63; Si 1.51 2.61 -9.57; Si 0.24 -0.25 -10.13; Si -1.15 -6.27 -7.92; Si 0.04 -5.71 8.71; Ti -0.94 2.23 -10.15; Si -1.01 0.60 10.55; Si 1.39 -2.78 -10.17; Ti 0.09 -1.86 10.49; Si 0.13 -4.87 -9.57; Ti 0.33 5.09 -9.60; Si 1.52 7.17 8.11; Si 1.40 0.40 10.88; Si -2.20 3.08 10.42; Si -3.49 -2.78 -10.17; Si -4.64 -0.25 -10.13; Si 2.69 3.09 10.42; Si 3.87 0.60 10.55; Si -2.36 -2.34 10.76; Si 2.52 -2.34 10.76; Ti 0.26 2.77 10.96; Si -3.49 0.40 10.88; Ti -2.31 -5.26 -10.15; Ti -1.12 -4.71 10.96; Ti 1.47 5.62 10.49; Ti 1.50 1.08 -11.90; Si -2.22 -1.41 -11.84; Si 2.66 -1.41 -11.84; Ti -3.38 1.09 -11.90; Si 0.36 3.54 -11.90; Si -0.95 0.66 -12.46; Si -1.02 -3.94 -11.90; Ti 0.22 -1.80 -12.51; Si -0.93 -0.71 12.75; Si -2.08 3.21 -12.40; Ti -2.12 1.67 12.71; Si 3.94 0.66 -12.47; Si 2.80 3.21 -12.40; Ti 2.76 1.67 12.71; Si 0.32 -3.42 12.70; Si 1.56 -0.52 13.23; Si 3.96 -0.71 12.75; Si 1.70 4.06 12.70; Si 0.30 2.10 13.42; Si -3.32 -0.52 13.23; Ti -2.16 -2.90 13.26; Ti 1.60 5.68 -12.51; Ti -0.78 4.58 13.26; Si -1.08 -5.38 13.42"}, "run_times": ["relaxations with the learned potential PET-MAD, which propose the guest's sites, 3 runs (96 to 144 atoms): 74 to 203 s each on 16 vCPUs (AMD EPYC).", "r²SCAN relaxation, 17 runs (96 to 144 atoms): 70 to 512 s each on 8 vCPUs (AMD EPYC, Intel Xeon).", "r²SCAN single point, with a search for lower electronic states, in the DFT code, 2 runs (96 atoms): 284 to 398 s each on 8 vCPUs (AMD EPYC).", "PBEsol stresses of the perfect crystal, for its lattice, in the DFT code (6 atoms): 76 s on 16 vCPUs (AMD EPYC).", "PBEsol single point, with a search for lower electronic states, in the DFT code, 2 runs (96 atoms): 200 to 220 s each on 8 vCPUs (AMD EPYC).", "RPBE stresses of the perfect crystal, for its lattice, in the DFT code (6 atoms): 59 s on 16 vCPUs (AMD EPYC).", "RPBE single point, with a search for lower electronic states, in the DFT code, 2 runs (96 atoms): 121 to 164 s each on 8 vCPUs (AMD EPYC, Intel Xeon).", "r²SCAN single point, with a search for lower electronic states, in the DFT code, 8 runs (144 atoms): 25 to 58 s each on one H200.", "r²SCAN single point, with a search for lower electronic states, in the DFT code, 2 runs (144 atoms): 32 to 44 s each on one H100.", "PBEsol single point, with a search for lower electronic states, in the DFT code, 2 runs (144 atoms): 16 to 17 s each on one H200.", "RPBE single point, with a search for lower electronic states, in the DFT code, 5 runs (144 atoms): 17 to 37 s each on one H200.", "PBEsol single point, with a search for lower electronic states, in the DFT code, 3 runs (144 atoms): 24 to 27 s each on one H100."]}